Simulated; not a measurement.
{"material": "amorphous Ti₆₂Zr₃₈ oxide", "nominal_atomic_percent": {"O": 66.67, "Ti": 20.67, "Zr": 12.67}, "how_its_cells_were_made": "The learned potential PET-MAD-S 1.6 cooled 6 melts of about 102 atoms (starting temperature 3300 to 3900 K) at 73 to 86 K/ps, with its pressure corrected to DFT's, to 45% of their starting temperature, and then to 300 K in a few ps. VASP, in r²SCAN+rVV10 without spin, then relaxed each glass's atoms and volume at 0 K. Springs kept the hot anions from pairing. So fast a quench leaves more disorder than a real glass has, and the composition may really crystallise or unmix.", "cells": 6, "density": {"method": "The volume that VASP's r²SCAN+rVV10 gave after the learned potential's quench.", "known_error": "It was 4% from the measured density (root mean square) in 45 oxide glasses and dense films.", "g_per_cm3": 4.59}, "thermal_conductivity": {"method": "Calculated by the harmonic theory of Allen and Feldman, in r²SCAN+rVV10 without spin, by our plane-wave PAW DFT code. That relaxed each cell's atoms again at its volume, to 0.003 eV/Å, and found its force constants by perturbation theory, at 500 eV and Γ. They were interpolated to 4×4×4 wavevectors, with the long-ranged forces of the Born charges. A mode's diffusivity sums its couplings to the others by the heat flux, and we gave that sum's delta function a Gaussian's standard deviation of 1.2 meV, which is four spacings of the lower half of the modes. The modes have Bose–Einstein statistics, and the structure is frozen at every temperature. Anharmonicity, the long free paths of sound waves, any electrons' heat and a film's interfaces are left out.", "known_error": "It usually reads low, and it failed its check on films. For about 55 bulk oxide glasses at room temperature, it gave a median 0.8 of the measured value, and 0.65 to 1.1 for eight in ten. About a quarter of those were measured as diffusivities, which we multiplied by our own heat capacities. For 19 oxide and nitride films the median was 0.8 too, but that range was 0.5 to 1.6, and it predicted the changes between one laboratory's films no better than assuming none. In–Zn and In–Ga–Zn oxides read 0.45 to 0.75, and no oxide of Hf or Zr could be checked. Other temperatures are nearly unchecked, and the cold values can be much lower still, as Si₃N₄'s was at 100 K.", "numerical_tests": "In tests on three to fourteen oxide cells each, other k-points, a higher cutoff or HSE06 moved the value at 300 K by under 2%. Twice the atoms moved Al₂O₃'s by 2%, and SiO₂'s by −1 ± 8%. VASP's force constants, with our own sum, agreed within 3% in two cells.", "cautions": ["Some of these results are doubtful; see the notes after them."], "at_300_k_w_per_m_k": 1.13, "its_standard_error_over_the_cells": 0.02, "by_cell_at_300_k_w_per_m_k": {"1": 1.14, "2": 1.05, "3": 1.15, "4": 1.21, "5": 1.16, "6": 1.1}, "thermal_diffusivity_at_300_k_mm2_per_s": 0.432, "by_temperature_w_per_m_k": {"100 K": 0.506, "150 K": 0.746, "200 K": 0.921, "250 K": 1.05, "300 K": 1.13, "400 K": 1.25, "500 K": 1.31, "600 K": 1.34}, "notes_on_the_results": {"cautions": ["In cell 1, some interpolated modes away from Γ are imaginary, and are left out."]}}, "minimum_thermal_conductivity": {"method": "Cahill and Pohl's formula, for comparison, with the speeds of sound from Voigt's averages of VASP's r²SCAN+rVV10 elastic constants. For those a learned potential proposed how the ions follow a strain.", "known_error": "For about 75 oxides and nitrides, the value at 300 K was a median 1.0 times the measured one, and 0.7 to 1.6 for eight in ten. Such cells' Young's moduli average about a fifth under the measured ones, so the speeds are probably a tenth low.", "longitudinal_and_transverse_speeds_km_per_s": [6.46, 3.32], "at_300_k_w_per_m_k": 1.2, "at_high_temperature_w_per_m_k": 1.4}, "thermodynamics": {"method": "Our harmonic sums over the same r²SCAN+rVV10 modes of our DFT code, at constant volume.", "known_error": "They weren't checked against measurements. They leave out anharmonicity, expansion, the glass transition and the configurational entropy.", "heat_capacity_j_per_g_k": {"100 K": 0.206, "150 K": 0.336, "200 K": 0.439, "250 K": 0.516, "300 K": 0.572, "400 K": 0.645, "500 K": 0.686, "600 K": 0.711}, "vibrational_entropy_at_300_k_j_per_k_and_mole_of_atoms": 17.5, "zero_point_energy_mev_per_atom": 72.6}, "vibrations": {"method": "Our sums over the same harmonic r²SCAN+rVV10 modes and Allen–Feldman diffusivities of our DFT code, with the cells pooled. A participation ratio is 1 where all atoms share a mode's energy equally.", "known_error": "They weren't checked against measurements. In four cells of various glasses, VASP's wavenumbers agreed within about 5 cm⁻¹ (root mean square). So small a cell describes the lowest band poorly, and overstates a localised mode's participation ratio.", "columns": ["per cent of the modes", "their mean diffusivity in mm²/s", "per cent of the conductivity at 300 K", "their mean participation ratio at Γ", "per cent of the infrared intensity at Γ, by the Born charges of every cell"], "by_wavenumber_per_cm": {"0 to 50": [0.8, 1.443, 3.7, 0.14, 0.1], "50 to 100": [4.1, 0.739, 9.4, 0.31, 0.7], "100 to 150": [7.5, 0.56, 12.8, 0.34, 1.6], "150 to 200": [8.6, 0.492, 12.6, 0.41, 3.5], "200 to 250": [8.9, 0.449, 11.4, 0.45, 6.3], "250 to 300": [8.9, 0.424, 10.2, 0.48, 9.9], "300 to 350": [8.5, 0.39, 8.6, 0.47, 11.4], "350 to 400": [8.0, 0.371, 7.2, 0.47, 12.1], "400 to 450": [8.1, 0.347, 6.3, 0.44, 13.0], "450 to 500": [7.4, 0.325, 5.0, 0.42, 10.6], "500 to 550": [6.6, 0.299, 3.8, 0.38, 8.8], "550 to 600": [5.6, 0.296, 2.8, 0.34, 6.3], "600 to 650": [4.2, 0.284, 1.8, 0.31, 5.5], "650 to 700": [2.8, 0.28, 1.1, 0.31, 2.7], "700 to 750": [2.9, 0.314, 1.1, 0.29, 2.3], "750 to 800": [2.8, 0.311, 1.0, 0.27, 1.7], "800 to 850": [2.4, 0.305, 0.7, 0.18, 1.9], "850 to 900": [1.2, 0.239, 0.3, 0.13, 0.9], "900 to 950": [0.7, 0.164, 0.1, 0.05, 0.8]}}, "dielectric_response": {"method": "Perturbation theory in r²SCAN+rVV10 by our DFT code, on a shifted 2×2×2 mesh, with the ions' part from the harmonic modes at Γ. One soft mode can dominate that part in a cell, so these are medians over every cell.", "known_error": "These weren't themselves checked against measurements. In 356 oxide cells both constants were a median 2% above those of a method in VASP, whose static constant erred by about 25% against measured oxides. That one was 1.6 to 1.8 times too high for five of nine films with much La or Zr, and only 0.4 to 0.6 of the four highest measured constants, those of Nb₂O₅, SrTa₂O₆, LaLuO₃ and a bismuth borate.", "electronic_dielectric_constant": 5.37, "static_dielectric_constant": 29.0, "mean_born_charges_e": {"O": -2.65, "Ti": 5.16, "Zr": 5.53}}, "run_times": ["r²SCAN+rVV10 relaxation, perturbation theory with a field and Allen–Feldman sums in our DFT code, 6 runs (99 to 102 atoms): 506 to 587 s each on 16 vCPUs (AMD EPYC)."]}